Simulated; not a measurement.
{"formula": "CdPdRh2O6", "space_group": "Cmmm", "property": "Bader charges", "method": {"name": "r²SCAN, with Bader's analysis of the density", "program": "our DFT code", "known_error": "In our tests on over 100 crystals, our DFT code's and VASP's mean charges of an element differed by 0.01 e in the median, and by about 0.3 e at most, in perchlorates, where our DFT code's match a calculation with all the electrons."}, "notes": ["A Bader charge is not an oxidation state: in a salt it's usually smaller, and in an alloy it also counts how the atoms share the space.", "Our own script averages the atoms' charges, and gives any maximum of the density on a bond between two like atoms of a non-metal or metalloid to those atoms.", "Electrons between the atoms, as in an electride, count as an atom's unless the density has a maximum there.", "The remaining notes are on the crystal's structure and ground state.", "Without a U, r²SCAN can turn an insulating oxide or halide with moments into a metal.", "r²SCAN can give a metal moments that are too large, or that the real one lacks, and can choose the wrong order."], "caution": "The crystal's structure or ground state is in some doubt; see the notes after the results.", "values": {"mean_charges_e": {"Cd": 1.33, "Pd": 1.03, "Rh": 1.62, "O": -0.93}, "mean_basin_volumes_Å3": {"Cd": 13.9, "Pd": 15.2, "Rh": 11.2, "O": 10.4}}, "structure": {"cell": {"a": 7.169, "b": 10.239, "c": 3.105}, "sites": [["Cd", "2a", 0, 0, 0], ["Pd", "2b", 0.5, 0, 0], ["Rh", "4f", 0.25, 0.25, 0.5], ["O", "4j", 0, 0.17, 0.5], ["O", "8p", 0.2027, 0.3692, 0]], "relaxed_in": "r²SCAN", "starting_structure": "a calculated one from the Open Quantum Materials Database"}, "ground_state": {"method": "r²SCAN", "program": "our DFT code", "energy_above_hull_meV_per_atom": 0, "magnetic_order": "ferromagnetic"}, "notes_on_the_results": {"notes": ["The remaining notes are on the crystal's structure and ground state.", "The ground state leaves out spin–orbit coupling, which is strong on Rh, and can change or remove the moments, and with them the order and any gap."]}, "run_times": {"this_property": ["Our DFT code, r²SCAN single point with Bader charges (10 atoms, 768 k-points, spin-polarised): 49 s on 16 vCPUs (Intel Xeon)."]}}